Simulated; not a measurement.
{"formula": "TlMnVF6", "space_group": "C2", "property": "refractive index and optical absorption", "method": {"name": "r²SCAN+U by independent particles, moved to HSE06's gap, without excitons, local fields, phonons or spin–orbit coupling", "program": "dft", "known_error": "We have no test on magnets, and in our tests on 54 other crystals with direct gaps over 1.2 eV, it missed the refractive index measured below the gap by 3% on average."}, "notes": ["The onsets share the error of HSE06's gap. In our tests on 44 magnetic insulators of 3d metals, HSE06 missed the measured gap, mostly an edge of absorption, by 0.7 eV on average, and was usually too wide.", "Coordinates of k are in the reciprocal axes of the conventional cell.", "The remaining notes are on the crystal's structure and ground state.", "The crystal's structure is within 0.1 Å of space group P312.", "In our tests on five chlorides and bromides, the gap in r²SCAN with a U was up to 1.5 eV too narrow. We have tested no fluoride, whose gap may be several eV too narrow.", "r²SCAN+U can choose the wrong magnetic order, or give one to a crystal that really has none.", "With a U, an order of the d orbitals can distort a crystal far more than it really does."], "caution": "Some of these results are doubtful; see the notes after them.", "structure": {"cell": {"a": 5.535, "b": 9.509, "c": 5.87, "beta": 90.41}, "sites": [["Tl", "2a", 0, 0, 0], ["Mn", "2b", 0, 0.3304, 0.5], ["V", "2b", 0, 0.6653, 0.5], ["F", "4c", 0.1151, 0.5088, 0.6875], ["F", "4c", 0.1741, 0.7996, 0.6868], ["F", "4c", 0.2052, 0.1797, 0.6836]], "relaxed_in": "r²SCAN+U (U = 1.7 eV on Mn and 1 eV on V)", "starting_structure": "a calculated one from the Alexandria database"}, "values": {"refractive_index_at_long_wavelengths": 1.55, "electronic_permittivity": 2.39, "refractive_index_at_589_nm": 1.56, "refractive_index_at_589_nm_by_polarisation": {"at 31° from c": 1.55, "at 32° from a": 1.57, "along b": 1.57}, "birefringence_at_long_wavelengths": 0.014, "birefringence_at_589_nm": 0.015, "abbe_number": 45, "onset_of_direct_absorption_at_1_per_μm_eV": 3.61, "onset_above_band_gap_eV": 0.11, "onset_of_direct_absorption_at_10_per_μm_eV": 7.62, "direct_absorption_at_589_nm_per_μm": 0, "efficiency_of_an_ideal_solar_cell_0.5_μm_thick_by_direct_absorption_percent": 0.5}, "ground_state": {"method": "r²SCAN+U", "program": "dft", "energy_above_hull_meV_per_atom": 38, "magnetic_order": "ferromagnetic", "kind_of_order_is_decided_in_this_method": false}, "notes_on_the_results": {"notes": ["Every transition is moved up by 1.75 eV, which makes the least direct gap 3.50 eV, as in HSE06. That is also its band gap.", "The transition across r²SCAN+U's least direct gap, at the zone-boundary point k = (0, 1, 0.5), is weak: its Kane energy 2|p|²/m is 0.01 eV, as a mean over polarisations. No transition at that point up to 3.0 eV higher has a mean Kane energy of 1 eV.", "The polarisations' onsets lie close together: their spread, from where one reaches 1 per μm to where all do, is 0.05 eV.", "Up to 11 eV, the mean ε₂, smoothed by 0.1 eV, has 5 peaks, of which the lowest in energy and the most prominent are 0.14 at 4.4 eV, 2.3 at 8.3 eV, 2.5 at 8.9 eV and 3.1 at 9.8 eV.", "The shift exceeds the gap that it corrects, so the strength of the absorption near the edge is uncertain. Where that absorption is strong, the index is uncertain too, even at long wavelengths. In a magnet one shift for all transitions is crude, and those within an ion's own shell, which colour many such crystals, are missing. If p, d or f levels of Tl form a band edge, spin–orbit coupling mixes them, which can brighten a weak or forbidden transition, though not one that parity forbids.", "The remaining notes are on the crystal's structure and ground state.", "The crystal's relaxation began in space group P312 with 9 atoms in the primitive cell, and didn't keep that symmetry.", "The magnetic order is undecided, since the lowest states are too close to rank with confidence.", "The gap depends on the order: in r²SCAN+U and on the same k-points, another state, with opposed spins and no net moment, has a gap that is 0.08 eV wider."]}, "run_times": {"this_property": ["HSE06 single point with band energies (9 atoms, 48 k-points, bands at 3 k-points, spin-polarised): 60 s on 16 vCPUs (Intel Xeon).", "r²SCAN+U single point with independent-particle optics (9 atoms, 256 k-points, 87 bands, k·p interpolation between the k-points, spin-polarised): 97 s on 16 vCPUs (Intel Xeon).", "r²SCAN+U single point with independent-particle optics (9 atoms, 256 k-points, 1 k-point for the optics, 25 empty bands, spin-polarised): 64 s on 16 vCPUs (Intel Xeon).", "Together these used 59 vCPU-minutes."]}}